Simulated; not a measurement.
{"formula": "Ag2SO4", "space_group": "I-42m", "property": "band gap", "method": {"name": "HSE06, without phonons or spin–orbit coupling, but for the values that name the coupling", "program": "dft", "known_error": "In our tests on 80 compounds of Cu or Ag, HSE06 missed the measured gap by 0.35 eV on average, and was usually too narrow."}, "notes": ["Coordinates of k are in the reciprocal axes of the conventional cell."], "caution": "The crystal's structure or ground state is in some doubt; see the notes after the results.", "structure": {"cell": {"a": 5.953, "c": 5.959}, "sites": [["Ag", "4d", 0, 0.5, 0.25], ["S", "2a", 0, 0, 0], ["O", "8i", 0.1459, 0.1459, 0.141]], "relaxed_in": "r²SCAN", "starting_structure": "a calculated one from the Alexandria database"}, "values": {"band_gap_eV": 2.62, "gap_type": "indirect", "valence_top_at": "zone-boundary point k = (0, 0, 1)", "conduction_bottom_at": "Γ", "least_direct_gap_eV": 3.66, "least_direct_gap_at": "Γ", "band_gap_with_spin_orbit_eV": 2.6}, "measured": ["Measured on Ag2SO4 (orthorhombic, Fddd): band gap 3.86 eV (powder, 300 K, UV-vis-NIR diffuse reflectance).", "Measured on Ag2SO4 (Fddd): optical gap 3.86 eV (at room temperature, by diffuse reflectance, on a polycrystalline sample)."], "ground_state": {"method": "r²SCAN", "program": "dft", "energy_above_hull_meV_per_atom": 26, "band_gap_eV": 1.34, "magnetic_order": "none"}, "notes_on_the_results": {"notes": ["The gap with spin–orbit coupling is HSE06's, less the 0.02 eV that the coupling takes from the gap in r²SCAN on this structure.", "The remaining notes are on the crystal's structure and ground state.", "The crystal lies 26 meV per atom above another structure of this formula, one from the Materials Project in space group Fddd."]}, "run_times": {"this_property": ["HSE06 single point with band energies (7 atoms, 6×6×6 k-mesh, bands at 1 k-point): 39 s on 16 vCPUs (AMD EPYC).", "r²SCAN+SOC single point with band energies (7 atoms, 5×5×5 k-mesh, with a search for the band edges over many further k-points): 9 s on 16 vCPUs (AMD EPYC).", "Together these used 13 vCPU-minutes.", "Of these, the runs added for a study of the band edges with spin–orbit coupling (methods run: r²SCAN+SOC) used 2.4 vCPU-minutes.", "A calculation may also rest on runs that weren't added for it."]}}